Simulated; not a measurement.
{"material": "amorphous SiO₂/largely crystalline HfO₂ with an oxide layer of 75% Y and 25% Mo", "family": "dipole layers between amorphous silica and largely crystalline hafnia", "design": {"dopant": "Y", "codopant": "Mo", "share": 25}, "added_cations_1e14_per_cm2": {"Mo": 1.81, "Y": 5.44}, "method": "Learned potentials made this structure. NEP89 quenched the two films, and PET-MAD relaxed them, and then, with every mass set to 25 u, melted the middle of the stack at 5000 K, held it at 3200 K for 4.5 ps, cooled it to 1400 K in 9 ps and then to 100 K, and relaxed it. r²SCAN at 500 eV (PAW, Γ point, dipole correction) then relaxed it for up to 12 steps, towards 0.12 eV/Å. Atoms tagged 0 stayed where the potentials put them, and those tagged 2 moved as one body. The undoped stacks' and crystalline oxides' values were calculated beforehand in the DFT code, with the same PAW files. A threshold shift is the vacuum step of a blank, which is the same stack with a layer of HfO₂, less this stack's.", "check_against_measurements": "This method missed its check: for six elements, differences between mean shifts were 0.32 V off, where 0.25 was allowed and predicting no change gives 0.44. That supports a large change's direction, and not its size. The other quantities are unchecked. No measured shift was compared for Mo. Measured with Y alone, in other stacks: −0.14 V for 0.1 nm of its oxide, and −0.22 V for 0.7 nm (Zheng et al., IEEE Transactions on Electron Devices, 2022).", "limits": "There is no silicon channel, gate metal or fixed charge, and the layer was put at the interface by hand. The potentials have no explicit long-range electrostatics. PET-MAD's energies favour large dipoles more than r²SCAN's do, so it probably exaggerates differences between layers. The slab's free faces can set its gap. The melt's height is fixed by an assumed volume for each oxide, which the added thickness mostly repeats.", "note": "This is one small glass. Its step scatters from glass to glass by 0.6 to 1.2 V, depending on the layer, so only the mean of many is a prediction. A state's shares are as the DFT code divides it among the atoms, and another division would give other shares.", "zero_of_the_shifts": "The blank only adds HfO₂ to HfO₂, which should shift nothing, yet its vacuum step lies 0.26 ± 0.05 V from that of the stack with no layer, for an unknown cause. So the zero of these shifts is unsure by about that much, and those from the blank were mostly more negative than the measured ones.", "threshold_shift_of_all_cells_V": {"mean": -0.419, "standard_error": 0.08, "cells": 128, "mean_from_the_stack_with_no_layer": -0.154}, "r2SCAN": {"vacuum_step_hafnia_less_silica_eV": -1.151, "slab_gap_eV": 2.481, "highest_filled_state_shares": {"O": 0.95, "Si": 0.0, "Hf": 0.04, "Mo": 0.0, "Y": 0.0}, "lowest_empty_state_shares": {"O": 0.39, "Si": 0.0, "Hf": 0.02, "Mo": 0.57, "Y": 0.01}, "threshold_shift_V": -0.35, "largest_force_left_eV_per_angstrom": 0.076, "dopants": {"Mo": {"effective_coordination_number": 4.0, "oxygen_bond_angstrom": 1.792, "share_of_its_oxygens_on_Si": 0.0, "share_of_its_oxygens_on_Hf": 0.38}, "Y": {"effective_coordination_number": 5.74, "oxygen_bond_angstrom": 2.284, "share_of_its_oxygens_on_Si": 0.43, "share_of_its_oxygens_on_Hf": 0.6}}, "Si_O_Si_bridges": 43, "oxygens_on_one_Si": 10, "O_O_bonds": 0}, "structure_from_the_learned_potentials": {"cell_angstrom": [10.5, 10.5, 30.0], "elements": "O Si O O O O Si O O O Si O O O Si O O Si O Si O Si O O O Si O Si Si O Si Si O O O O Si O O O O O Si O O O O O Si Si Si Si O O O O O O O O Si O O Si Si Si O O Si O Si O O Hf O Hf Hf Hf Hf O Hf O Hf Hf O O Hf O Hf O Hf O Hf O O Hf O O O Hf O Hf O O O O O O O O O O Hf O O O O O O O O O O O Hf Hf Hf O Hf O O Hf O O O O Hf O Hf O Hf O O O Mo Y Y O O O Mo O O O O Y O O O O O Y Y O O Y O", "tags": "01010000100110100100010101110100001000111101111011010101101111101001001111221122122112121211222211111221222112212122211112221221111212111222212111111111111111111111111", "positions_angstrom": [[2.121, 7.28, 5.364], [6.592, 8.758, 10.059], [10.264, 1.556, 8.1], [9.243, 9.935, 18.675], [2.691, 8.242, 7.854], [8.355, 8.876, 6.919], [4.831, 10.38, 6.248], [0.05, 10.174, 6.139], [10.495, 9.376, 11.702], [6.27, 8.581, 8.487], [0.687, 0.964, 6.876], [4.407, 0.776, 12.595], [1.441, 2.675, 10.073], [10.127, 7.461, 5.736], [3.834, 10.0, 13.525], [0.096, 8.623, 8.151], [5.405, 4.219, 6.514], [5.176, 6.04, 10.301], [1.073, 3.748, 7.704], [0.381, 2.865, 8.859], [3.674, 9.359, 5.67], [9.114, 2.625, 11.025], [3.021, 3.514, 5.841], [8.158, 9.084, 10.338], [0.8, 4.905, 5.381], [6.398, 3.126, 14.851], [2.777, 2.29, 16.463], [6.202, 3.415, 11.798], [0.868, 6.426, 5.948], [5.639, 3.403, 13.352], [1.425, 3.586, 6.129], [3.498, 0.993, 8.471], [4.831, 1.484, 5.774], [4.603, 10.494, 7.841], [3.302, 8.528, 17.035], [6.742, 6.724, 6.757], [9.913, 8.779, 6.689], [4.023, 2.496, 8.073], [3.541, 0.811, 10.065], [1.451, 5.015, 11.251], [10.324, 3.066, 12.062], [1.549, 7.305, 12.517], [6.857, 8.356, 7.001], [3.668, 6.376, 10.846], [8.784, 10.094, 15.789], [9.501, 3.374, 9.635], [6.104, 7.324, 10.657], [1.055, 6.288, 7.567], [2.075, 6.493, 11.205], [1.028, 8.831, 12.842], [1.317, 7.613, 8.457], [10.305, 10.306, 15.168], [0.813, 2.128, 5.726], [2.427, 9.653, 12.82], [2.126, 0.716, 7.618], [8.159, 9.894, 12.824], [5.753, 4.802, 11.168], [6.137, 9.443, 6.005], [9.034, 1.026, 10.917], [1.394, 7.315, 10.002], [4.847, 0.785, 11.028], [7.842, 3.265, 11.845], [1.275, 4.373, 16.89], [5.452, 5.758, 7.128], [8.974, 9.958, 11.473], [3.242, 7.932, 6.336], [4.287, 6.706, 6.521], [5.722, 9.983, 10.689], [4.372, 2.923, 6.53], [5.309, 5.519, 8.734], [1.371, 3.434, 11.534], [10.42, 1.06, 14.181], [4.355, 9.431, 21.024], [7.778, 0.41, 17.522], [2.588, 3.346, 22.614], [4.339, 4.76, 23.1], [8.282, 4.172, 17.279], [6.269, 9.028, 20.421], [4.338, 10.007, 23.114], [6.093, 5.872, 22.82], [9.298, 6.768, 20.878], [9.587, 3.342, 22.618], [0.838, 4.758, 23.1], [9.63, 3.413, 20.414], [0.719, 0.091, 16.529], [2.588, 0.62, 22.818], [3.55, 7.514, 20.875], [4.337, 8.633, 24.586], [9.572, 0.475, 20.399], [7.834, 3.385, 24.573], [3.972, 3.416, 17.793], [6.171, 10.248, 16.553], [9.589, 2.091, 24.202], [2.588, 8.594, 22.63], [4.335, 3.388, 24.571], [0.839, 10.006, 23.114], [2.413, 2.959, 12.607], [7.474, 7.358, 20.451], [2.202, 0.396, 18.652], [0.899, 2.046, 17.388], [7.156, 1.721, 14.578], [7.84, 4.758, 23.104], [0.838, 6.192, 24.631], [5.376, 3.855, 19.375], [4.339, 0.949, 24.63], [6.086, 3.348, 22.616], [6.086, 8.595, 22.63], [0.578, 2.122, 21.078], [5.174, 7.523, 19.519], [0.839, 0.948, 24.632], [0.841, 3.386, 24.571], [7.992, 9.892, 21.117], [2.589, 7.339, 24.209], [0.85, 10.088, 20.879], [7.844, 6.192, 24.634], [9.588, 0.615, 22.823], [6.09, 0.62, 22.82], [10.222, 7.268, 19.318], [6.487, 0.071, 19.168], [7.604, 4.122, 15.232], [8.06, 4.972, 20.926], [9.59, 5.87, 22.816], [9.587, 8.591, 22.629], [4.338, 6.193, 24.629], [5.964, 2.018, 19.94], [7.837, 10.005, 23.116], [6.089, 2.096, 24.201], [9.726, 4.451, 18.686], [2.338, 1.389, 20.416], [8.066, 2.082, 20.567], [2.228, 7.496, 19.545], [2.589, 2.096, 24.2], [7.032, 5.416, 18.135], [2.587, 5.872, 22.815], [4.274, 1.638, 20.875], [1.115, 7.065, 16.959], [6.189, 5.724, 19.885], [7.839, 0.947, 24.635], [9.59, 7.338, 24.209], [0.839, 8.633, 24.586], [6.09, 7.341, 24.211], [4.356, 5.667, 21.035], [7.834, 8.632, 24.587], [9.844, 2.767, 16.338], [0.639, 5.627, 15.814], [9.404, 2.909, 14.241], [3.99, 0.122, 17.037], [5.677, 2.174, 10.908], [0.42, 5.093, 20.95], [3.546, 5.52, 17.812], [3.647, 6.832, 16.498], [0.353, 8.962, 14.338], [5.087, 3.257, 15.809], [0.42, 4.81, 14.246], [7.47, 2.364, 17.788], [3.484, 2.484, 14.321], [3.569, 0.37, 14.879], [5.014, 8.982, 13.749], [4.784, 1.709, 18.259], [2.676, 6.144, 15.146], [9.444, 5.717, 16.274], [6.862, 9.988, 14.45], [1.259, 5.566, 18.923], [5.24, 6.808, 15.963], [2.285, 3.077, 18.978], [0.884, 8.956, 18.341], [10.103, 1.837, 18.899]]}, "structure_after_r2SCAN": {"cell_angstrom": [10.5, 10.5, 30.0], "elements": "O Si O O O O Si O O O Si O O O Si O O Si O Si O Si O O O Si O Si Si O Si Si O O O O Si O O O O O Si O O O O O Si Si Si Si O O O O O O O O Si O O Si Si Si O O Si O Si O O Hf O Hf Hf Hf Hf O Hf O Hf Hf O O Hf O Hf O Hf O Hf O O Hf O O O Hf O Hf O O O O O O O O O O Hf O O O O O O O O O O O Hf Hf Hf O Hf O O Hf O O O O Hf O Hf O Hf O O O Mo Y Y O O O Mo O O O O Y O O O O O Y Y O O Y O", "tags": "01010000100110100100010101110100001000111101111011010101101111101001001111221122122112121211222211111221222112212122211112221221111212111222212111111111111111111111111", "positions_angstrom": [[2.121, 7.28, 5.364], [6.616, 8.686, 10.057], [10.264, 1.556, 8.1], [9.39, 9.559, 18.625], [2.691, 8.242, 7.854], [8.355, 8.876, 6.919], [4.831, 10.38, 6.248], [0.05, 10.174, 6.139], [10.546, 9.219, 11.661], [6.27, 8.581, 8.487], [0.687, 0.964, 6.876], [4.411, 0.629, 12.57], [1.468, 2.586, 10.028], [10.127, 7.461, 5.736], [3.894, 9.784, 13.441], [0.096, 8.623, 8.151], [5.405, 4.219, 6.514], [5.218, 5.95, 10.318], [1.073, 3.748, 7.704], [0.381, 2.865, 8.859], [3.674, 9.359, 5.67], [9.174, 2.491, 11.02], [3.021, 3.514, 5.841], [8.195, 8.964, 10.314], [0.8, 4.905, 5.381], [6.454, 2.852, 14.811], [2.893, 1.945, 16.452], [6.262, 3.306, 11.788], [0.868, 6.426, 5.948], [5.711, 3.25, 13.339], [1.425, 3.586, 6.129], [3.498, 0.993, 8.471], [4.831, 1.484, 5.774], [4.603, 10.494, 7.841], [3.31, 8.206, 17.029], [6.742, 6.724, 6.757], [9.913, 8.779, 6.689], [4.023, 2.496, 8.073], [3.554, 0.753, 10.058], [1.453, 4.878, 11.197], [10.401, 2.876, 12.055], [1.566, 7.113, 12.492], [6.857, 8.356, 7.001], [3.7, 6.205, 10.863], [8.885, 9.842, 15.728], [9.518, 3.332, 9.67], [6.112, 7.26, 10.654], [1.055, 6.288, 7.567], [2.102, 6.344, 11.166], [1.073, 8.644, 12.792], [1.317, 7.613, 8.457], [10.415, 10.039, 15.141], [0.813, 2.128, 5.726], [2.479, 9.452, 12.748], [2.126, 0.716, 7.618], [8.236, 9.758, 12.793], [5.866, 4.712, 11.149], [6.137, 9.443, 6.005], [9.109, 0.892, 10.875], [1.457, 7.229, 9.981], [4.866, 0.704, 11.011], [7.894, 3.095, 11.847], [1.36, 3.961, 16.892], [5.452, 5.758, 7.128], [9.037, 9.827, 11.439], [3.242, 7.932, 6.336], [4.287, 6.706, 6.521], [5.766, 9.922, 10.68], [4.372, 2.923, 6.53], [5.309, 5.519, 8.734], [1.431, 3.298, 11.517], [10.589, 0.791, 14.152], [4.527, 9.007, 20.998], [7.903, 0.035, 17.5], [2.75, 2.9, 22.584], [4.501, 4.314, 23.07], [8.421, 3.789, 17.263], [6.435, 8.606, 20.384], [4.5, 9.562, 23.083], [6.255, 5.426, 22.79], [9.458, 6.345, 20.869], [9.749, 2.897, 22.588], [1.0, 4.312, 23.07], [9.776, 2.99, 20.393], [0.834, -0.241, 16.499], [2.75, 0.174, 22.787], [3.725, 7.088, 20.858], [4.499, 8.188, 24.555], [9.728, 0.054, 20.371], [7.996, 2.939, 24.543], [4.122, 3.048, 17.78], [6.285, 9.892, 16.522], [9.751, 1.646, 24.172], [2.75, 8.148, 22.6], [4.497, 2.942, 24.541], [1.002, 9.56, 23.083], [2.529, 2.828, 12.537], [7.642, 6.935, 20.437], [2.339, 0.035, 18.616], [1.024, 1.679, 17.385], [7.126, 1.418, 14.515], [8.002, 4.312, 23.073], [1.0, 5.746, 24.601], [5.52, 3.461, 19.35], [4.501, 0.503, 24.6], [6.248, 2.902, 22.586], [6.248, 8.15, 22.6], [0.722, 1.694, 21.059], [5.341, 7.093, 19.499], [1.001, 0.502, 24.602], [1.003, 2.941, 24.541], [8.158, 9.455, 21.085], [2.751, 6.893, 24.179], [1.005, 9.661, 20.841], [8.006, 5.746, 24.604], [9.75, 0.169, 22.792], [6.253, 0.175, 22.79], [10.402, 6.89, 19.347], [6.634, -0.335, 19.149], [7.707, 3.774, 15.233], [8.207, 4.537, 20.905], [9.752, 5.424, 22.786], [9.749, 8.146, 22.598], [4.5, 5.747, 24.599], [6.125, 1.619, 19.89], [7.999, 9.56, 23.085], [6.251, 1.65, 24.17], [9.85, 4.074, 18.678], [2.492, 1.004, 20.393], [8.216, 1.653, 20.554], [2.4, 7.08, 19.542], [2.751, 1.651, 24.169], [7.166, 5.028, 18.112], [2.749, 5.426, 22.785], [4.44, 1.229, 20.822], [1.26, 6.633, 16.998], [6.355, 5.305, 19.878], [8.001, 0.501, 24.605], [9.752, 6.892, 24.179], [1.001, 8.188, 24.555], [6.252, 6.895, 24.181], [4.52, 5.24, 21.013], [7.996, 8.186, 24.557], [9.93, 2.378, 16.33], [0.781, 5.22, 15.793], [9.499, 2.593, 14.234], [4.089, -0.217, 16.978], [5.687, 2.093, 10.894], [0.572, 4.668, 20.929], [3.66, 5.158, 17.753], [3.678, 6.51, 16.48], [0.42, 8.701, 14.294], [5.154, 2.982, 15.781], [0.595, 4.343, 14.249], [7.588, 1.99, 17.804], [3.518, 2.229, 14.291], [3.645, 0.09, 14.831], [5.082, 8.767, 13.596], [4.935, 1.334, 18.196], [2.731, 5.807, 15.109], [9.582, 5.343, 16.222], [6.926, 9.686, 14.415], [1.408, 5.16, 18.914], [5.257, 6.582, 15.908], [2.438, 2.702, 18.979], [1.066, 8.563, 18.335], [10.244, 1.459, 18.888]]}, "run_times": ["melt and quench of 2 cells with the learned potential PET-MAD, 64 runs (167 atoms): 3,238 to 5,527 s each on 4 vCPUs (AMD EPYC, Intel Xeon).", "r²SCAN relaxation, 128 runs (167 atoms): 131 to 953 s each on 16 vCPUs (AMD EPYC, Intel Xeon).", "HSE06 single point, 4 runs (167 atoms): 482 to 805 s each on 16 vCPUs (AMD EPYC, Intel Xeon)."]}